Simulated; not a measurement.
{"formula": "SrCu2F8", "space_group": "C2/m", "property": "effective masses", "method": {"name": "r²SCAN+rVV10 without spin–orbit coupling or phonons, as the bare bands' conductivity masses, averaged over each edge's carriers at 300 K", "program": "The DFT code and BoltzTraP2 26.3.1"}, "notes": ["The layers lie in the ab plane.", "By the lengths of its bonds it only just counts as layered, so the mass within its layers needn't be that of separate sheets.", "A carrier's mass is the harmonic mean over directions.", "The distance to the next band is the least at one k-point, among the states within 0.1 eV of the edge.", "Values are capped at 50 mₑ. A heavier mass is only rough, and the interpolation's noise can make it far too light.", "Coordinates of k are in the reciprocal axes of the conventional cell.", "The remaining notes are on the crystal's structure and ground state.", "In our tests on oxides and fluorides of Cu or Ag that is beyond divalent, the gap in r²SCAN+rVV10 was typically 45 to 65% narrower than HSE06's, which may itself be too wide."], "caution": "Some of these results are doubtful; see the notes after them.", "values": {"electron_mass_mₑ": 2.9, "electron_masses_by_direction_mₑ": {"normal to the bc plane": 2.1, "along b": 2.2, "along c": 8.4}, "electron_mass_within_layers_mₑ": 2.2, "electron_density_of_states_mass_mₑ": 2.9, "effective_density_of_conduction_states_at_300_K_per_cm3": 1.2e+20, "conduction_bottom_at": "zone-boundary point k = (1, 0, 0)", "distance_to_the_next_conduction_band_eV": 0.16, "hole_mass_mₑ": 3.6, "hole_masses_by_direction_mₑ": {"along c": 1.2, "normal to the bc plane": "over 50", "along b": "over 50"}, "hole_mass_within_layers_mₑ": 40, "hole_density_of_states_mass_mₑ": 12, "effective_density_of_valence_states_at_300_K_per_cm3": 1e+21, "valence_top_at": "zone-boundary point k = (0, 0, 0.5)", "distance_to_the_next_valence_band_eV": 0.02}, "structure": {"cell": {"a": 8.623, "b": 7.346, "c": 4.858, "beta": 101.37}, "sites": [["Sr", "2a", 0, 0, 0], ["Cu", "4i", 0.3801, 0, 0.72], ["F", "4i", 0.1725, 0, 0.6654], ["F", "4i", 0.4109, 0, 0.2279], ["F", "8j", 0.12, 0.262, 0.2672]], "relaxed_in": "r²SCAN+rVV10", "starting_structure": "a calculated one from the Alexandria database"}, "ground_state": {"method": "r²SCAN+rVV10", "program": "dft", "energy_above_hull_meV_per_atom": 108, "magnetic_order": "none"}, "notes_on_the_results": {"notes": ["Holes, whose edge lies at the zone-boundary point k = (0, 0, 0.5): 1.23 mₑ along c, 92 normal to the bc plane and 140 along b, with a harmonic mean of 3.60. Within the layers the mass runs from 23.6 mₑ along a to 140 along b, with a harmonic mean of 40.4, or 32.1 with the heavier counted as 50. Their density-of-states mass, with all bands and valleys, is 11.9 mₑ. At the edge's own wavevector, the next band lies 0.05 eV lower. Among the states within 0.1 eV of the edge, that vertical distance falls to about 0.02 eV.", "The gap of these bands, 1.16 eV, is well under HSE06's with spin–orbit coupling, 3.46, but HSE06 can overstate the gaps of such compounds, so either may be the nearer.", "The remaining notes are on the crystal's structure and ground state.", "Another structure of this formula, one from Alexandria in space group C2, lies 41 meV per atom below the crystal."], "on_the_method": {"known_error": "We have no test on bands as narrow as its holes', whose masses depend strongly on the functional, and whose real carriers often hop as small polarons."}}, "run_times": {"this_property": ["r²SCAN+rVV10 single point with band energies, 5 runs (11 atoms, 60 k-points): from 7 s (bands at 100 k-points) to 15 s (bands at 320 k-points) on 16 vCPUs (AMD EPYC), summing to 58 s.", "BoltzTraP2, band interpolation and Boltzmann transport (11 atoms, 5 bands, 612 irreducible k-points): 8 s on 4 vCPUs (Intel Xeon).", "Together these used 16 vCPU-minutes."]}}